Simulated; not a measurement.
{"formula": "C6H12Br2N4NiO2", "space_group": "P2_1/c", "property": "effective masses", "method": {"name": "r²SCAN+rVV10 without spin–orbit coupling or phonons, as the bare bands' conductivity masses, averaged over each edge's carriers at 300 K", "program": "The DFT code and BoltzTraP2 26.3.1"}, "notes": ["A carrier's mass is the harmonic mean over directions.", "The distance to the next band is the least at one k-point, among the states within 0.1 eV of the edge.", "The moments are held in their order, which a real crystal may have lost at 300 K. Another order, even of nearly the same energy, can halve or double a heavy mass.", "Values are capped at 50 mₑ. A heavier mass is only rough, and the interpolation's noise can make it far too light.", "Coordinates of k are in the reciprocal axes of the conventional cell.", "The remaining notes are on the crystal's structure and ground state.", "Without a U, the gap in r²SCAN+rVV10 of a compound with moments on an open d shell can be several times too narrow.", "r²SCAN+rVV10 can choose the wrong magnetic order, or give one to a crystal that really has none."], "caution": "Some of these results are doubtful; see the notes after them.", "structure": {"cell": {"a": 7.644, "b": 9.387, "c": 8.252, "beta": 95.86}, "sites": [["Ni", "2a", 0, 0, 0], ["C", "4e", 0.3277, 0.0179, 0.2463], ["C", "4e", 0.356, 0.1403, 0.0287], ["C", "4e", 0.4945, 0.0715, 0.2625], ["O", "4e", 0.0891, 0.0241, 0.7718], ["N", "4e", 0.2424, 0.0612, 0.0996], ["N", "4e", 0.4905, 0.6493, 0.3762], ["H", "4e", 0.0355, 0.0999, 0.702], ["H", "4e", 0.0775, 0.5621, 0.205], ["H", "4e", 0.2643, 0.5495, 0.8285], ["H", "4e", 0.3322, 0.1902, 0.9109], ["H", "4e", 0.3784, 0.6959, 0.4079], ["H", "4e", 0.3976, 0.5608, 0.1437], ["Br", "4e", 0.1013, 0.7364, 0.0111]], "relaxed_in": "r²SCAN+rVV10", "starting_structure": "a measured one from the Crystallography Open Database"}, "values": {"electron_mass_mₑ": 17, "electron_masses_by_direction_mₑ": {"along b": 6.0, "normal to the ab plane": "over 50", "along a": "over 50"}, "electron_density_of_states_mass_mₑ": 12, "effective_density_of_conduction_states_at_300_K_per_cm3": 1.1e+21, "conduction_bottom_at": "zone-boundary point k = (0, 0, 0.5)", "distance_to_the_next_conduction_band_of_its_spin_eV": 0.83, "hole_mass_mₑ": 30, "hole_masses_by_direction_mₑ": {"along b": 12, "at 3° from the normal to the bc plane": "over 50", "at 3° from c": "over 50"}, "hole_density_of_states_mass_mₑ": 15, "effective_density_of_valence_states_at_300_K_per_cm3": 1.4e+21, "valence_top_at": "zone-boundary point k = (0, 0.5, 0)", "distance_to_the_next_valence_band_of_its_spin_eV": 0.27}, "ground_state": {"method": "r²SCAN+rVV10", "program": "dft", "energy_above_hull_meV_per_atom": 145, "magnetic_order": "antiferromagnetic"}, "notes_on_the_results": {"notes": ["Electrons, whose edge lies at the zone-boundary point k = (0, 0, 0.5): 5.95 mₑ along b, 260 normal to the ab plane and 320 along a, with a harmonic mean of 17.1. Their density-of-states mass, with all bands and valleys, is 12.4 mₑ. At the edge's own wavevector, the next band of its spin lies 0.93 eV higher. Among the states within 0.1 eV of the edge, that vertical distance falls to about 0.83 eV.", "Holes, whose edge lies at the zone-boundary point k = (0, 0.5, 0): 12.3 mₑ along b, 61 at 3° from the normal to the bc plane and 420 at 3° from c, with a harmonic mean of 30.0. Their density-of-states mass, with all bands and valleys, is 14.6 mₑ. At the edge's own wavevector, the next band of its spin lies 0.32 eV lower. Among the states within 0.1 eV of the edge, that vertical distance falls to about 0.27 eV.", "HSE06 puts the conduction bottom at Γ, so the electrons' masses may differ from these.", "HSE06 puts the valence top at Γ, so the holes' masses may differ from these.", "The gap of these bands, 2.55 eV, is well under HSE06's, 4.53, but HSE06 can overstate the gaps of such compounds, so either may be the nearer."], "on_the_method": {"known_error": "We have no test on magnets or on crystals of molecules or on bands as narrow as its electrons' and holes', whose masses depend strongly on the functional, and whose real carriers often hop as small polarons."}}, "run_times": {"this_property": ["r²SCAN+rVV10 single point with band energies, 4 runs (54 atoms, 72 k-points, spin-polarised): from 43 s (bands at 46 k-points) to 3.1 min (bands at 320 k-points) on 16 vCPUs, summing to 7.4 min.", "BoltzTraP2, band interpolation and Boltzmann transport (54 atoms, 8 bands, 228 irreducible k-points): 4 s on 4 vCPUs (AMD EPYC).", "Together these used 2.0 vCPU-hours."]}}